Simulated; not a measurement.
{"formula": "CrSi", "space_group": "P2_13", "property": "relaxed structure and ground state", "method": {"name": "r²SCAN0", "program": "dft", "in_general": "The crystal is relaxed with density functional theory in a plane-wave PAW code, using r²SCAN0, a hybrid of r²SCAN with a quarter of exact exchange, with spin. DFT starts from a learned potential's guess (PET-MAD or PET-OMat) where that lies near the starting structure, and from the starting structure too where the guess goes far. A few collinear magnetic orders are tried wherever a moment survives, and the relaxation keeps the starting symmetry unless such an order lowers it. All this is at 0 K, for perfectly ordered crystals, without zero-point energy, spin–orbit coupling, a Hubbard U or long-range dispersion forces. Here r²SCAN relaxes each crystal first and searches its magnetic orders. r²SCAN0 then relaxes it again on a coarser k-mesh, and its energy is corrected to the usual mesh by the change that r²SCAN shows between the two. In HSE06, where we tested it, that leaves an error of about 2 meV per atom in an insulator, and up to 20 in a metal. Where both functionals give a crystal no moments and a gap of over 0.15 eV, and r²SCAN shows that the coarser mesh displaces its structure, that is corrected in the same way.", "caveats": ["In a magnetic alloy or element, r²SCAN0 has several states of the d orbitals, and one of lower symmetry may lie below this one. In our tests in HSE06 one did in four of eight such metals, by 0.04 to 0.21 eV per atom. Opposed spins can themselves lower the symmetry and reach such a state, so the difference between the two orders may be off by as much."]}, "notes": ["In a magnetic alloy or element, r²SCAN0 has several states of the d orbitals, and one of lower symmetry may lie below this one. In our tests in HSE06 one did in four of eight such metals, by 0.04 to 0.21 eV per atom. Opposed spins can themselves lower the symmetry and reach such a state, so the difference between the two orders may be off by as much.", "r²SCAN0 began from r²SCAN's result, and ran on a coarser k-mesh. Its energy is corrected to the usual mesh by the change that r²SCAN shows between the two, which in a metal leaves it uncertain by 5 to 20 meV per atom."], "structure": {"cell": {"a": 4.665}, "sites": [["Cr", "4a", 0.1109, 0.1109, 0.1109], ["Si", "4a", 0.4039, 0.4039, 0.4039]], "relaxed_in": "r²SCAN0", "starting_structure": "a measured one from the Crystallography Open Database", "before_relaxation": {"space_group": "P2_13", "cell": {"a": 4.62}, "sites": [["Cr", "4a", 0.114, 0.114, 0.114], ["Si", "4a", 0.404, 0.404, 0.404]]}}, "values": {"volume_Å3_per_atom": 12.69, "density_g_per_cm3": 5.24, "formation_energy_eV_per_atom": 0.112, "band_gap_eV": 0.0, "magnetic_order": "ferrimagnetic", "net_spin_moment_μB_per_formula_unit": 0.58, "largest_atomic_spin_moment_μB": 3.23}, "measured": ["Measured at an unlisted temperature: a = 4.620 Å (Arkiv foer Kemi, Mineralogi och Geologi, A 11, 1, 1934; COD 1010034). Cells that old were often given in kX units, and so may be 0.2% too short. The relaxed volume is 3.0% larger. In the measured cell, the relaxed fractional coordinates put every atom within 0.03 Å of its measured place."], "notes_on_the_results": {"notes": ["Relaxed CrSi: space group P2_13, 8 atoms in the primitive cell, 12.69 Å³ per atom, 5.24 g/cm³", "Neighbours: Cr has 7 Si (1 at 2.37, 3 at 2.46 and 3 at 2.59 Å) and 6 Cr at 2.86 Å. Si has 7 Cr (1 at 2.37, 3 at 2.46 and 3 at 2.59 Å). The shortest Si–Si distance is 2.88 Å.", "Formation energy: 0.112 eV per atom, from antiferromagnetic bcc Cr (space group Im-3m) and Si (space group Fd-3m).", "Magnetism: undecided, since the lowest states are too close to rank with confidence. One has opposed spins and no net moment, and the results here are for another, which is ferrimagnetic, with a net moment of 0.58 μB per formula unit (μ₀M = 0.267 T). That doubt is from r²SCAN's search. Spins are opposed in half of the Cr–Cr pairs at 2.86 Å. The moments within atomic spheres, whose radii are about 0.4 of each atom's shortest bond and so grow with it, are Cr 2.10 and −3.23; Si −0.12 and −0.17 μB. r²SCAN searched the magnetic orders from 15 collinear starts, and its best with opposed spins was then relaxed in r²SCAN0, as were parallel spins. In r²SCAN0 it lies 25 meV per Cr below them, give or take 40 on these k-meshes, which is too little to rank them. In r²SCAN itself, the best order with opposed spins lies 21 meV per Cr below parallel spins.", "This order strains the crystal by up to 1.1% and shifts atoms by up to 0.08 Å, which is averaged out in the structure above.", "r²SCAN had relaxed the crystal to 12.33 Å³ per atom.", "Band gap (r²SCAN0): none, so it is a metal."]}, "run_times": {"this_calculation": ["r²SCAN single point, 23 runs: from 5 s (8 atoms, 128 k-points, spin-polarised) to 39 s (16 atoms, 216 k-points, spin-polarised, light settings) on 4 vCPUs, summing to 7.7 min.", "r²SCAN single point, 3 runs (spin-polarised): from 19 s (16 atoms, 448 k-points) to 25 s (8 atoms, 864 k-points) on 16 vCPUs (Intel Xeon), summing to 65 s.", "r²SCAN single point, 2 runs (16 atoms, 512 k-points, spin-polarised): 4 s each on one H100 GPU.", "r²SCAN relaxation, 4 runs (spin-polarised): from 21 s to 83 s (both of those: 8 atoms, 432 k-points, 6 steps) on 4 vCPUs, summing to 3.6 min.", "r²SCAN relaxation (16 atoms, 196 k-points, spin-polarised, 7 steps): 5 s on one H100 GPU.", "r²SCAN relaxation, 3 runs (spin-polarised): from 34 s (8 atoms, 432 k-points, 7 steps) to 1.8 min (16 atoms, 196 k-points, 7 steps) on 16 vCPUs, summing to 3.0 min.", "r²SCAN0 single point, 6 runs (8 atoms, 128 k-points, spin-polarised): 40 s to 7.6 min each on 16 vCPUs, summing to 15 min.", "r²SCAN0 relaxation, 2 runs (8 atoms, 128 k-points, spin-polarised, 5 steps): 2.1 to 3.9 min each on 16 vCPUs (AMD EPYC).", "Together these used 7.4 vCPU-hours and 13 s of an H100."]}}